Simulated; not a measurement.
{"formula": "Fr2RbNiF6", "space_group": "I4/mmm", "property": "magnetic ground state among collinear orders", "method": {"name": "r²SCAN+U (U = 2.4 eV on Ni)", "program": "dft", "known_error": "On oxides and halides with a U in our tests, it told rightly whether a magnet has a net moment or is an antiferromagnet in 158 of 184, missed measured ordered moments by 0.3 μB on average, and gave an order to 10 of 11 that really have none."}, "notes": ["The moments are spins alone, and a site's is that within a sphere whose radius is about 0.4 of its atom's shortest bond.", "A label such as F1 counts that element's sites, in the structure's order.", "The values with spin–orbit coupling rest on a further run, with no atom moved and the spins started along c. All the others leave it out.", "Nearly all the compounds of Fr from which the hull is built are copies of like elements' compounds, so a missing competing phase is likelier than usual.", "In our tests on five chlorides and bromides, the gap in r²SCAN with a U was up to 1.5 eV too narrow. We have tested no fluoride, whose gap may be several eV too narrow."], "caution": "Some of these results are doubtful; see the notes after them.", "structure": {"cell": {"a": 6.411, "c": 9.431}, "sites": [["Fr", "4d", 0, 0.5, 0.25], ["Rb", "2a", 0, 0, 0], ["Ni", "2b", 0, 0, 0.5], ["F", "4e", 0, 0, 0.2862], ["F", "8h", 0.2986, 0.2986, 0]], "relaxed_in": "r²SCAN+U (U = 2.4 eV on Ni)", "starting_structure": "a guess, made by putting other elements into another crystal's structure, with its cell estimated from like compounds, by learned potentials and a fit to DFT's volumes"}, "values": {"magnetic_order": "ferromagnetic", "kind_of_order_is_decided_in_this_method": false, "net_moment_μB_per_formula_unit": 1.0, "magnetisation_T": 0.06, "site_moments_μB": {"Ni": 0.91, "F1": 0.07}, "with_spin_orbit": {"sizes_of_spin_moments_μB": {"Ni": 0.91}, "net_spin_moment_μB_per_formula_unit": 1.0}, "without_it_on_the_same_k_points": {"sizes_of_spin_moments_μB": {"Ni": 0.91}, "net_spin_moment_μB_per_formula_unit": 1.0}, "list_of_orders": [{"order": "spins opposed in all of the Ni–Ni pairs at 6.41 Å and half at 6.54 Å", "energy_meV_per_magnetic_atom": -0.1}, {"order": "spins opposed in none of the Ni–Ni pairs at 6.41 Å and all at 6.54 Å", "energy_meV_per_magnetic_atom": 0.0}, {"order": "parallel spins", "energy_meV_per_magnetic_atom": 0}, {"order": "spins opposed in half of the Ni–Ni pairs at 6.41 Å and half at 6.54 Å", "energy_meV_per_magnetic_atom": 0.0}]}, "ground_state": {"method": "r²SCAN+U", "program": "dft", "energy_above_hull_meV_per_atom": 0}, "notes_on_the_results": {"notes": ["By their coarse meshes of k-points, the list's energies can be several meV off.", "The lowest orders that were compared lie within 1 meV per magnetic atom of each other, so in this method the crystal would order only below about 10 K, if at all, unless other pairs of spins couple more strongly.", "The magnetic order is undecided, since the lowest states are too close to rank with confidence. One of them has opposed spins and no net moment, and the values are for another.", "This is the lowest state found from five collinear starts. The list's distances and energies, per Ni, are from rougher runs with fewer k-points, on the structure relaxed from parallel spins. With the full k-points, and relaxed only where that promised a gain, the best other state lies within 0.1 meV per Ni of it. In the rougher runs, an opposed order at 0.0 meV per Ni has a gap in r²SCAN+U that is 0.19 eV wider than parallel spins'. The list leaves out the state without moments, which lies at +1003.", "The electrons with a U may settle in several states, and this is the lowest that a search found in this cell. A run that starts from free atoms' orbitals, with high parallel spins, ends instead in another insulating state with moments of 2.2 μB. Before DFT's relaxation, which may have begun from a structure that a learned potential had relaxed, that lies 11 meV per atom above the lowest state that a search of the orbitals finds."]}}